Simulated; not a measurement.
{"formula": "CsKWF6", "space_group": "P-31c", "property": "Bader charges", "method": {"name": "r²SCAN+U (U = 3 eV on W), with Bader's analysis of the density", "program": "our DFT code", "known_error": "In our tests on over 100 crystals, our DFT code's and VASP's mean charges of an element differed by 0.01 e in the median, and by about 0.3 e at most, in perchlorates, where our DFT code's match a calculation with all the electrons."}, "notes": ["A Bader charge is not an oxidation state: in a salt it's usually smaller, and in an alloy it also counts how the atoms share the space.", "Our own script averages the atoms' charges, and gives any maximum of the density on a bond between two like atoms of a non-metal or metalloid to those atoms.", "The values leave out spin–orbit coupling.", "The remaining notes are on the crystal's structure and ground state.", "The gap in r²SCAN+U may be too narrow, but a U on Mo or W can also open a gap in a crystal that is really a metal.", "The magnetic orders were compared without spin–orbit coupling, which is strong on W, and can change which is lowest.", "r²SCAN+U can choose the wrong magnetic order, or give one to a crystal that really has none."], "caution": "The crystal's structure or ground state is in some doubt; see the notes after the results.", "values": {"mean_charges_e": {"Cs": 0.95, "K": 0.91, "W": 2.73, "F": -0.77}, "mean_basin_volumes_Å3": {"Cs": 38.0, "K": 20.1, "W": 11.4, "F": 17.5}}, "structure": {"cell": {"a": 6.354, "c": 11.736}, "sites": [["Cs", "2b", 0, 0, 0], ["K", "2c", "1/3", "2/3", 0.25], ["W", "2d", "2/3", "1/3", 0.25], ["F", "12i", 0.0767, 0.4152, 0.6519]], "relaxed_in": "r²SCAN+U (U = 3 eV on W)", "starting_structure": "a calculated one from the Alexandria database"}, "ground_state": {"method": "r²SCAN+U", "program": "our DFT code", "energy_above_hull_meV_per_atom": 36, "magnetic_order": "ferromagnetic", "kind_of_order_is_decided_in_this_method": false}, "notes_on_the_results": {"notes": ["The basins leave out 15% of the cell, where the density is under 0.001 electrons per bohr³.", "The remaining notes are on the crystal's structure and ground state.", "The lowest calculated mixture of competing phases rests on the fitted energy of W, with which that metal's compounds are usually off by 0.1 eV for each of its atoms, and seldom by over 0.3. Alloys and other metal-rich compounds of W are left out in r²SCAN+U, and one of them might lower the mixture.", "The magnetic order is undecided, since the lowest states are too close to rank with confidence.", "The gap depends on the order: in r²SCAN+U and on the same k-points, another state, with opposed spins and no net moment, has a gap that is 0.05 eV wider."]}, "run_times": {"this_property": ["Our DFT code, r²SCAN+U single point with Bader charges (18 atoms, 144 k-points, spin-polarised): 21 s on 16 vCPUs (Intel Xeon)."]}}